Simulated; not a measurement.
{"formula": "CoNi2Zn4", "space_group": "I4/mmm", "property": "magnetic ground state among collinear orders", "method": {"name": "r²SCAN", "program": "dft", "known_error": "On metals of V to Ni other than oxides and halides in our tests, it told rightly whether a magnet has a net moment or is an antiferromagnet in 82 of 96, made strong magnets' net moments 14% too large on average, and gave moments to 13 of 22 that have no magnetic order. Its competing phases and elements may have used any of our builds. Put on one zero, their energies agreed within 0.13 meV per atom in nine of ten, but about one magnetic run in fifty ended in another state."}, "notes": ["The moments are spins alone, and a site's is that within a sphere whose radius is about 0.4 of its atom's shortest bond.", "r²SCAN puts the magnetic metals Cr, Fe and Co too low in energy beside many of their compounds, so one that has been made can seem unstable, most of all where that element is among its competing phases.", "Plain r²SCAN's moments in the antiferromagnetic metals that we tested were about right where the measured ones are large, but 1 to 2 μB too high where those are about 2 μB or less. Plain r²SCAN also gives moments, small or large, to many metals that have no magnetic order."], "caution": "Some of these results are doubtful; see the notes after them.", "values": {"magnetic_order": "antiferromagnetic", "kind_of_order_is_decided_in_this_method": true, "net_moment_μB_per_formula_unit": 0.0, "site_moments_μB": {"Co": [0.96, -0.96]}, "list_of_orders": [{"order": "the ground state's order (spins opposed in half of the Co–Co pairs at 4.88 Å and all at 5.55 Å)", "energy_meV_per_magnetic_atom": -18.9}, {"order": "spins opposed in half of the Co–Co pairs at 4.88 Å and half at 5.55 Å (0.7 μB on Co)", "energy_meV_per_magnetic_atom": -5.4}, {"order": "no moments", "energy_meV_per_magnetic_atom": 0}]}, "structure": {"cell": {"a": 5.606, "c": 5.725}, "sites": [["Co", "2a", 0, 0, 0], ["Ni", "4c", 0, 0.5, 0], ["Zn", "8f", 0.25, 0.25, 0.25]], "relaxed_in": "r²SCAN", "starting_structure": "a calculated one from the Alexandria database"}, "ground_state": {"method": "r²SCAN", "program": "dft", "energy_above_hull_meV_per_atom": 93}, "notes_on_the_results": {"notes": ["By their coarse meshes of k-points, the list's energies can be several meV off.", "Spins are opposed in half of the Co–Co pairs at 4.89 Å and in all at 5.61 Å. The spins form alternating (110) layers, 4.0 Å apart. Only some starts reach its moments, and DFT often gives such a metal moments that the real one lacks, so this one's may not be real.", "This is the lowest state found from seven collinear starts. The list's distances and energies, per Co, are from rougher runs with fewer k-points, on the structure relaxed from parallel spins. With the two compared states relaxed and with the full k-points, this state lies 22 meV per Co below the state without moments."]}}